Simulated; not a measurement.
{"formula": "Cs2HfF6", "space_group": "P-3m1", "property": "dielectric response", "method": {"name": "r²SCAN perturbation theory, at 0 K", "program": "dft", "known_error": "In our tests against measurements, in r²SCAN, electronic permittivities under 5, in transition metals' compounds, were typically 10% off (4 crystals), and static ones under 20 were 4% off (85, mostly measured at room temperature)."}, "notes": ["The indices and the reflectance, at normal incidence, hold well below the gap and above the vibrations, and the polarisability is by Clausius and Mossotti's relation. A single permittivity is a mean over directions, and the single index and the reflectance follow from the mean electronic permittivity. The principal indices are listed lowest first, and the birefringence is their spread.", "Tensors have x along a and y in the plane of a and b, and a Born tensor is that of the atom at its site's listed position, with a row for each direction of the field.", "The listed frequencies are harmonic, at Γ and transverse, with each degenerate set given once. Stability away from Γ wasn't calculated.", "The values leave out spin–orbit coupling.", "The remaining notes are on the crystal's structure and ground state.", "The gap of a halide in r²SCAN is typically 25 to 35% too narrow, by our tests."], "caution": "The crystal's structure or ground state is in some doubt; see the notes after the results.", "values": {"static_permittivity": 7.28, "electronic_permittivity": 2.23, "ionic_permittivity": 5.05, "refractive_index": 1.49, "principal_refractive_indices": [1.479, 1.503, 1.503], "birefringence": 0.024, "reflectance_below_the_gap": 0.039, "electronic_polarisability_Å3_per_formula_unit": 12.2, "static_permittivity_tensor": [[7.2, 0, 0], [0, 7.2, 0], [0, 0, 7.46]], "electronic_permittivity_tensor": [[2.26, 0, 0], [0, 2.26, 0], [0, 0, 2.19]], "born_charges_e": [{"site": "Cs", "mean": 1.36, "tensor": [[1.37, 0, 0], [0, 1.37, 0], [0, 0, 1.34]]}, {"site": "Hf", "mean": 4.38, "tensor": [[4.5, 0, 0], [0, 4.5, 0], [0, 0, 4.12]]}, {"site": "F", "mean": -1.18, "tensor": [[-1.36, 0.27, 0.44], [0.27, -1.06, -0.25], [0.44, -0.25, -1.13]]}], "infrared_active_frequencies_cm-1": [66, 79, 136, 162, 198, 463, 469], "permittivity_that_each_adds": [1.06, 2.18, 0.01, 0.52, 0.72, 0.18, 0.38], "other_optical_frequencies_cm-1": [57, 67, 73, 77, 154, 233, 244, 477, 581], "highest_polar_longitudinal_frequency_cm-1": 532}, "structure": {"cell": {"a": 6.382, "c": 4.982}, "sites": [["Cs", "2d", "1/3", "2/3", 0.3033], ["Hf", "1a", 0, 0, 0], ["F", "6i", 0.1514, 0.8486, 0.7778]], "relaxed_in": "r²SCAN", "starting_structure": "a measured one from the Crystallography Open Database"}, "ground_state": {"method": "r²SCAN", "program": "dft", "energy_above_hull_meV_per_atom": 0, "magnetic_order": "none"}, "notes_on_the_results": {"notes": ["Of the 5.05 that the ions add to the mean permittivity, 2.18 comes from the vibration at 79 cm⁻¹ (kinetic energy 52% Cs, 25% Hf and 23% F), 1.06 from that at 66 cm⁻¹ (52% Cs, 30% Hf and 18% F) and 0.72 from that at 198 cm⁻¹ (73% F and 27% Hf). The polar vibrations' mean frequency, weighted by what each adds and taken over inverse squares, is 89 cm⁻¹.", "The lowest optical vibration's kinetic energy is 100% Cs, and the highest one's 100% F.", "The structure's symmetry forbids piezoelectricity.", "The remaining notes are on the crystal's structure and ground state.", "Learned potentials relaxed some other structures of this formula and put them higher, and DFT didn't calculate them, so one may still be lower."]}, "run_times": {"this_property": ["r²SCAN DFPT Γ-point phonons, permittivity and Born charges with their ground state (9 atoms, 60 k-points, further k-points of its own for the field's response): 32 s on 4 vCPUs (AMD EPYC)."]}}